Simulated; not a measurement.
{"title": "A matched pair for the selective deposition of Si₃N₄: SiH₂I₂, with SiMe₃(NMe₂) as the inhibitor, on Cu(111) and on SiOCH", "precursor": "SiH₂I₂ [diiodosilane]", "inhibitor": "SiMe₃(NMe₂) [(dimethylamino)trimethylsilane]", "co-reactant": "NH₃ [ammonia]", "series": ["Selective deposition: each precursor, after SiMe₃(NMe₂) [(dimethylamino)trimethylsilane], on two surfaces. The first is bare Cu(111), and the second is methylated amorphous SiO₂ (a model of SiOCH), with 2.8 Si–CH₃ and 1.4 OH per nm²"], "method": "Plane-wave PAW DFT, on periodic slabs. Learned potentials quenched any glass and proposed the poses and paths, and r²SCAN+rVV10 refined the lowest, so it gives the structures, bond lengths and charges. The other functionals' energies are single points on those structures, with hybrids only where the slab has a gap. A lower pose or path may exist, and only a few sorts of first reaction were searched. On a layer those were up to three sorts at what is left of the surface, and one attack on the inhibitor.", "known_errors": "Such calculations failed our test of whether they predict a measured selectivity. A kinetic rule, which we fixed beforehand, turned their energies into a call of growth on one surface, on the other, or with no selectivity. It was right for 22 of 50 published cases (44%), where always saying “no selectivity” is right for 25. Of the 25 selective cases it got 6 and had 3 backwards, and it called 9 of the other 25 selective. Where all the functionals agreed it was right for 19 of 38. On 24 further cases it got 11, as does that same guess. This tests the slabs, the energies and that rule together, and says nothing of any one energy's accuracy. The simpler comparisons of rates that are given here weren't tested themselves, and neither they nor the methods' agreement should be read as a forecast of whether or where a film grows. Each surface is one small, ideal patch, which is taken to stay as it is. A rate is that of the most reactive site that was found, however scarce, so a face with few such sites can seem as reactive as one with many. Steps, grain boundaries, dirt, later reactions, the precursor's decomposition in the gas and the growth of nuclei are left out, so a ratio of first steps' rates isn't a film's selectivity. This method's transition states missed our check against measurements: r²SCAN+rVV10 put 18 of 19, mostly of small molecules on silicon and metals, lower against the gas than experiments do, and was off by 0.38 eV on average (76% of their mean size, or 3.7 decades in a rate at 250 °C), and rev-vdW-DF2 by 0.30 eV (59%). A second check judged r²SCAN+rVV10's mean errors by pass marks that we fixed beforehand. Its measurements are mostly of small molecules, and its desorptions mostly of weakly bound ones, near 200 K. The 55 free-energy barriers to desorption from metals were 22% off, mostly too high, which passes, but is no better than guessing one value for all (rev-vdW-DF2 was 30% off, mostly too low, and misses). Without Au and Ag r²SCAN+rVV10's error is 32%, which would miss. The 31 on bare oxides and graphite were 18% off, which passes (rev-vdW-DF2 was 29% off, and misses). The 20 prefactors of desorption were 1.5 decades off, mostly too high, which only just passes, but is no better than guessing one value for all. The 16 free-energy barriers to a first reaction on metals were 26% off, mostly too low, which misses (rev-vdW-DF2 was 26% off, mostly too low, and misses). The 14 free-energy barriers to a layer's decomposition on metals were 51% off, mostly too high, which misses, and is no better than guessing one value for all (rev-vdW-DF2 was 50% off, and misses). The worst was four times too high, in a perfect layer that left its fragments no free site, and 3 more layers gave no value. The 10 chances that a precursor reacts at a collision were 4.2 decades off, too high in 8, which misses, and is no better than guessing one value for all (rev-vdW-DF2 was 4.0 decades off, too high in 8, and misses). About half of those references are our estimates from the dose that saturates a face, whereas the calculation is for its best site. The 12 chances that H₂ or CH₄ reacts at a collision with a metal were 1.6 decades off, too high in 12, which passes (rev-vdW-DF2 was 1.0 decades off, too high in 10, and passes). The 43 full layers' densities were 27% off, which misses. On metals the outcome was right for 42 of 43 molecules that react on heating, and 18 of 27 that leave whole, which misses. Another 5 of its slowest cases hadn't ended. No rate was checked for a precursor of Mo, Ru or Hf, on a native oxide, or for any precursor on a layer. The SiOCH slab may not be in its lowest form. ", "definitions": "Energies are electronic ones, in eV, with no zero-point term. A binding energy, a top and a reaction energy count from the surface and the molecule apart, and are negative where they lie lower. A reaction's top is its highest saddle, or what stands in for one, and its products may lie higher still. Its barrier is that top above the whole molecule's bound state, as it's given. No barrier was searched between that state and the gas or a path's start, so the desorption barrier is taken as the binding's size. A reaction's values are those of the site where its path was followed, and its product may lie lower at another. A table of the fastest reaction's rates takes each method's own fastest at each temperature. But on a layer each reaction's way in from the gas was followed too, and gives the top where it's the harder step. A layer's loss counts from the intact layer, with any co-reactant apart. It's that of one of the better-held molecules, so a weaker one may go sooner, and the last ones later. A method that has no value for it is given r²SCAN+rVV10's in the fates. Those and the uptakes are a freshly dosed layer's, before any co-reactant. A star marks what is bound to the surface, and ·H a molecule or ligand that has taken up a hydrogen.", "rates": {"about": "Rates are by transition-state theory, from each named method's energies on r²SCAN+rVV10's structures, with a value for each temperature. The spread is the range of the methods' logarithms. rev-vdW-DF2 and optB88-vdW are close kin, so their agreement shows little. Gases are ideal, with their translation, rigid rotation, symmetry number and spin. Calculated vibrations are r²SCAN+rVV10's harmonic ones, of the whole molecule and of the surface's light atoms that it engages. A small imaginary one counts as real, and any under 50 cm⁻¹ is raised to that. Vibrations from the clean face are r²SCAN+rVV10's harmonic ones for the same sort of state without the inhibitor, so they leave out any entropy that crowding takes. Estimated vibrations come from a rule of ours, which turns a gas's rigid motions into soft vibrations and is fitted to calculated ones, so their prefactors are only typical ones. On 919 calculated states, most of them outside that fit, it misses the free energy's thermal part by 12% on average (about 13-fold in a rate at 280 °C), and by far more with bulky ligands, so it's shifted to match a like calculated state where there is one. Every site is taken to cover 0.2 nm², to match the calculated one, to ignore its neighbours and to trap each molecule that strikes it while it's empty. Desorption follows from that by detailed balance. “At once” marks a constant over kT/h, about 10¹³ s⁻¹, where this theory fails and no spread is given. A reaction's rate is how fast an unreacted site is converted for good, if that were its only reaction. A product can fall back until its by-product leaves, or until a further step uses it up, which is assumed to take a second. Only the time that a site spends unreacted is counted, so a rate can exceed that step's. A reaction with no barrier, whose product lies below the bound molecule, is taken straight from the gas, with no wait as that molecule, so its rate is an upper limit. A layer's group that leaves as a molecule counts as lost only once it's in the gas. An H atom that splits off an arriving molecule on a metal is assumed not to return. The rate includes the wait for a molecule, so it can't exceed the collisions, and methods that all reach that limit may still differ on the barrier. Tunnelling, other conformers and a weakly bound molecule's free gliding are left out, so the spread isn't the whole error. These are single steps on an ideal face, and not rates of growth.", "celsius": [250, 400, 550], "pressures_Pa": {"precursor": 10, "inhibitor": 100, "co-reactant": 100}}, "surfaces": {"Cu(111)": {"is": "bare Cu(111)", "work_function_eV": {"r²SCAN+rVV10": 4.93}}, "SiOCH": {"is": "methylated amorphous SiO₂ (a model of SiOCH), with 2.8 Si–CH₃ and 1.4 OH per nm²", "note": "This is one patch of 1.5 nm² of one glass, whose sites differ from each other and from other patches'. It has strained small rings, and hollows about 5 Å deep. Its methyls are all on top, where a real low-k film also has them inside, and often pores.", "slab's_band_edges_from_the_vacuum_eV": {"r²SCAN+rVV10": {"highest_filled": -7.73, "lowest_empty": -1.43}, "HSE06-D3(BJ)": {"highest_filled": -8.57, "lowest_empty": -1.24}}}}, "precursor_on_the_clean_surfaces": {"Cu(111)": {"cell": "0.88 nm², 64 atoms before the gas, 4×4 k-points and 510 eV", "doubts": ["Some of these results are doubtful; see the notes after them."], "whole_molecule": {"held_by": "2 bonds between its Si and the face's Cu and 6 bonds between its I and the face's Cu", "shortest_distances_Å": {"its Si to the face's Cu": 2.38, "its I to the face's Cu": 2.66}, "its_most_stretched_bond": "Si–I, by 22%", "bader_charge_of_the_bound_molecule_e": -0.34, "binding_energy_eV": {"r²SCAN+rVV10": -2.56, "rev-vdW-DF2": -2.02, "optB88-vdW": -1.96, "spread": "0.60 eV (23%)"}, "vibrations": "calculated", "desorption": {"log10_prefactor_per_second_at_400_C": 16.2, "log10_rate_constant_per_second": {"r²SCAN+rVV10": [-7.3, -2.0, 1.3], "rev-vdW-DF2": [-2.1, 2.0, 4.6], "optB88-vdW": [-1.4, 2.5, 5.0], "spread": [5.9, 4.5, 3.7]}}}, "fastest_reaction_by_r²SCAN+rVV10_at_400_C": {"equation": "SiH₂I₂ → SiH₂I* + I*", "doubts": ["Some of these results are doubtful; see the notes after them."], "sort": "scission of its Si–I bond", "bader_charge_of_the_gas's_atoms_at_its_end_e": -0.36, "reaction_energy_eV": {"r²SCAN+rVV10": -2.66, "rev-vdW-DF2": -2.06, "optB88-vdW": -1.99, "spread": "0.67 eV (25%)"}, "vibrations": "calculated", "notes_on_the_results": {"doubts": ["No barrier was found on the path to its product, so its rate is an upper limit."]}}, "other_reactions": [{"equation": "SiH₂I₂ → SiHI₂* + H*", "r²SCAN+rVV10": {"top_eV": -1.25, "reaction_energy_eV": -1.69}}], "notes_on_the_results": {"doubts": ["The bound molecule has a bond far longer than in the gas (Si–I, by 22%), so it's only loosely called whole."]}}, "SiOCH": {"cell": "1.45 nm², 109 atoms before the gas, 1×1 k-points and 540 eV", "whole_molecule": {"held_by": "1 hydrogen bond between its I and the face's H", "shortest_distances_Å": {"its I to the face's H": 2.76}, "bader_charge_of_the_bound_molecule_e": 0.07, "binding_energy_eV": {"r²SCAN+rVV10": -0.56, "rev-vdW-DF2": -0.56, "optB88-vdW": -0.78, "HSE06-D3(BJ)": -0.85, "ωB97M-V": -0.65, "spread": "0.29 eV (52%)"}, "vibrations": "calculated", "desorption": {"log10_rate_constant_per_second": {"r²SCAN+rVV10": [12.6, "at once", "at once"], "rev-vdW-DF2": [12.7, "at once", "at once"], "optB88-vdW": [10.5, 11.9, 12.8], "HSE06-D3(BJ)": [9.9, 11.5, 12.4], "ωB97M-V": [11.8, 12.9, "at once"], "spread": [2.8, null, null]}}}, "fastest_reaction_by_r²SCAN+rVV10_at_400_C": {"equation": "O–H* + SiH₂I₂ → O–SiH₂I* + HI", "sort": "exchange of its I with the face's O–H", "lengths_at_its_top_Å": {"O–H, parting": 0.99, "Si–I, parting": 2.75, "H–I, forming": 2.36, "Si–O, forming": 1.87}, "barrier_eV": {"r²SCAN+rVV10": 0.83, "rev-vdW-DF2": 0.89, "optB88-vdW": 0.94, "HSE06-D3(BJ)": 0.94, "ωB97M-V": 0.92, "spread": "0.11 eV (13%)"}, "top_eV": {"r²SCAN+rVV10": 0.27, "rev-vdW-DF2": 0.33, "optB88-vdW": 0.16, "HSE06-D3(BJ)": 0.09, "ωB97M-V": 0.26, "spread": "0.24 eV (89%)"}, "reaction_energy_with_the_by_product_in_the_gas_eV": {"r²SCAN+rVV10": -0.52, "rev-vdW-DF2": -0.48, "optB88-vdW": -0.65, "HSE06-D3(BJ)": -0.6, "ωB97M-V": -0.62, "spread": "0.17 eV (33%)"}, "desorption_barrier_of_the_by_product_eV": {"r²SCAN+rVV10": 0.19, "rev-vdW-DF2": 0.16, "optB88-vdW": 0.23, "HSE06-D3(BJ)": 0.25, "ωB97M-V": 0.2, "spread": "0.09 eV (47%)"}, "vibrations": "calculated", "log10_prefactor_per_second_at_400_C": 11.1}, "other_reactions": [{"equation": "O–H* + SiH₂I₂ → O–SiHI₂* + H₂", "r²SCAN+rVV10": {"top_eV": 0.9, "reaction_energy_with_the_by_product_in_the_gas_eV": -1.3}}]}}, "inhibitor_on_the_clean_surfaces": {"Cu(111)": {"cell": "0.88 nm², 64 atoms before the gas, 4×4 k-points and 510 eV", "whole_molecule": {"held_by": "no bond or hydrogen bond, going by distances", "shortest_distances_Å": {"its N to the face's Cu": 2.36}, "its_most_stretched_bond": "Si–N, by 4%", "bader_charge_of_the_bound_molecule_e": 0.0, "binding_energy_eV": {"r²SCAN+rVV10": -0.93, "rev-vdW-DF2": -0.66, "optB88-vdW": -0.81, "spread": "0.27 eV (29%)"}, "vibrations": "calculated", "desorption": {"log10_prefactor_per_second_at_400_C": 17.7, "log10_rate_constant_per_second": {"r²SCAN+rVV10": [9.7, 11.5, 12.6], "rev-vdW-DF2": [12.4, "at once", "at once"], "optB88-vdW": [10.9, 12.5, "at once"], "spread": [2.7, null, null]}}}, "fastest_reaction_by_r²SCAN+rVV10_at_400_C": {"equation": "SiMe₃(NMe₂) → C₅H₁₄NSi* + H*, by C–H scission", "doubts": ["Some of these results are doubtful; see the notes after them."], "sort": "scission of one of its C–H bonds", "lengths_at_its_top_Å": {"C–H, parting": 2.1}, "bader_charge_of_the_gas's_atoms_at_its_end_e": -0.26, "barrier_eV": {"r²SCAN+rVV10": 0.96, "rev-vdW-DF2": 0.87, "optB88-vdW": 0.94, "spread": "0.09 eV (9%)"}, "top_eV": {"r²SCAN+rVV10": 0.03, "rev-vdW-DF2": 0.21, "optB88-vdW": 0.13, "spread": "0.18 eV"}, "reaction_energy_eV": {"r²SCAN+rVV10": -0.37, "rev-vdW-DF2": -0.09, "optB88-vdW": -0.17, "spread": "0.28 eV (76%)"}, "vibrations": "calculated", "log10_prefactor_per_second_at_400_C": 13.3, "notes_on_the_results": {"doubts": ["By r²SCAN+rVV10 at 400 °C its H could return within a second, so its rate holds only if that H is carried off."]}}, "log10_rate_of_the_fastest_reaction_per_site_per_second": {"r²SCAN+rVV10": [0.7, 0.7, 0.7], "rev-vdW-DF2": [-1.0, -0.7, -0.4], "optB88-vdW": [-0.2, -0.1, 0.1], "spread": [1.7, 1.4, 1.1]}, "other_reactions": [{"equation": "SiMe₃(NMe₂) → SiMe₃* + NMe₂*", "r²SCAN+rVV10": {"top_eV": 0.87, "reaction_energy_eV": -0.45}, "notes_on_the_results": {"doubts": ["At 400 °C its product mostly falls back."]}}]}, "SiOCH": {"cell": "1.45 nm², 109 atoms before the gas, 1×1 k-points and 540 eV", "whole_molecule": {"held_by": "1 hydrogen bond between its N and the face's H", "shortest_distances_Å": {"its N to the face's H": 1.68}, "bader_charge_of_the_bound_molecule_e": 0.08, "binding_energy_eV": {"r²SCAN+rVV10": -0.84, "rev-vdW-DF2": -0.79, "optB88-vdW": -0.98, "HSE06-D3(BJ)": -0.88, "ωB97M-V": -0.82, "spread": "0.19 eV (23%)"}, "vibrations": "calculated", "desorption": {"log10_prefactor_per_second_at_400_C": 18.0, "log10_rate_constant_per_second": {"r²SCAN+rVV10": [11.0, 12.6, "at once"], "rev-vdW-DF2": [11.5, 13.0, "at once"], "optB88-vdW": [9.7, 11.5, 12.7], "HSE06-D3(BJ)": [10.6, 12.3, "at once"], "ωB97M-V": [11.2, 12.7, "at once"], "spread": [1.8, 1.5, null]}}}, "fastest_reaction_by_r²SCAN+rVV10_at_400_C": {"equation": "O–H* + SiMe₃(NMe₂) → O–SiMe₃* + HNMe₂", "sort": "exchange of its NMe₂ with the face's O–H", "lengths_at_its_top_Å": {"O–H, parting": 1.65, "H–N, forming": 1.05, "Si–O, forming": 2.31}, "barrier_eV": {"r²SCAN+rVV10": 0.56, "rev-vdW-DF2": 0.52, "optB88-vdW": 0.49, "HSE06-D3(BJ)": 0.58, "ωB97M-V": 0.5, "spread": "0.09 eV (16%)"}, "top_eV": {"r²SCAN+rVV10": -0.28, "rev-vdW-DF2": -0.27, "optB88-vdW": -0.49, "HSE06-D3(BJ)": -0.3, "ωB97M-V": -0.32, "spread": "0.22 eV (79%)"}, "reaction_energy_with_the_by_product_in_the_gas_eV": {"r²SCAN+rVV10": -1.0, "rev-vdW-DF2": -0.93, "optB88-vdW": -1.06, "HSE06-D3(BJ)": -1.07, "ωB97M-V": -1.02, "spread": "0.14 eV (14%)"}, "desorption_barrier_of_the_by_product_eV": {"r²SCAN+rVV10": 0.41, "rev-vdW-DF2": 0.4, "optB88-vdW": 0.57, "HSE06-D3(BJ)": 0.46, "ωB97M-V": 0.45, "spread": "0.17 eV (41%)"}, "vibrations": "calculated", "log10_prefactor_per_second_at_400_C": 11.9}, "log10_rate_of_the_fastest_reaction_per_site_per_second": {"r²SCAN+rVV10": [0.3, 0.0, -0.2], "rev-vdW-DF2": [0.2, -0.1, -0.3], "optB88-vdW": [2.2, 1.5, 1.1], "HSE06-D3(BJ)": [0.4, 0.1, -0.1], "ωB97M-V": [0.6, 0.2, 0.0], "spread": [2.0, 1.6, 1.4]}}}, "inhibitor_layers": {"Cu(111)": {"form": "a layer of SiC₅H₁₄N from SiMe₃(NMe₂), held by C–Cu bonds (SiMe₃(NMe₂) → SiC₅H₁₄N* + ½ H₂)", "height_Å": 6.2, "bonds_to_the_face": {"C–Cu": {"for_each_molecule": 1.5, "mean_Å": 2.17}, "N–Cu": {"for_each_molecule": 0.2, "mean_Å": 2.19}}, "share_of_the_face_hidden_from_above": 0.98, "widest_opening_from_above_Å": 0.5, "widest_opening_with_one_missing_Å": 5.2, "energy_of_adding_the_first_eV": {"r²SCAN+rVV10": -0.1, "rev-vdW-DF2": 0.21, "optB88-vdW": 0.15, "spread": "0.31 eV (310%)"}, "notes_on_the_results": {"doubts": ["By r²SCAN+rVV10 this form wouldn't be taken up in 100 s at 100 Pa and then stay for a second, between 100 and 300 °C, so the layer may not form.", "At 200 °C, with the inhibitor at 100 Pa and what it gives off at 0.1 Pa, this layer's free energy is about 2.2 eV a cell above that of the clean face, by r²SCAN+rVV10 and a lone molecule's thermal terms. So it would fill only with more of the inhibitor, or less of that gas."]}}, "SiOCH": {"form": "a layer of SiC₃H₉ from SiMe₃(NMe₂), held by Si–O bonds, in place of some of the face's H (SiMe₃(NMe₂) + H* → SiC₃H₉* + C₂H₇N)", "doubts": ["Some of these results are doubtful; see the notes after them."], "molecules_in_the_cell": 1, "molecules_per_nm2": 0.7, "height_Å": 3.1, "bonds_to_the_face": {"Si–O": {"for_each_molecule": 1.0, "mean_Å": 1.65}}, "share_of_the_face_hidden_from_above": 0.2, "widest_opening_from_above_Å": 10.4, "face's_protons_left_in_the_cell": {"O–H": 1}, "energy_of_adding_the_first_eV": {"r²SCAN+rVV10": -1.0, "rev-vdW-DF2": -0.94, "optB88-vdW": -1.09, "HSE06-D3(BJ)": -1.1, "ωB97M-V": -1.03, "spread": "0.16 eV (16%)"}, "loss_by_NH₃": {"equation": "C₃H₉Si* + NH₃ → C₃H₁₁NSi + H*", "top_eV": {"r²SCAN+rVV10": 1.03, "rev-vdW-DF2": 0.97, "optB88-vdW": 0.95, "HSE06-D3(BJ)": 1.1, "ωB97M-V": 1.06, "spread": "0.15 eV (15%)"}, "reaction_energy_with_the_by_product_in_the_gas_eV": {"r²SCAN+rVV10": 1.0, "rev-vdW-DF2": 0.96, "optB88-vdW": 1.12, "HSE06-D3(BJ)": 1.1, "ωB97M-V": 1.04, "spread": "0.16 eV (16%)"}, "vibrations": "calculated", "log10_rate_per_molecule_per_second": {"r²SCAN+rVV10": [-9.6, -7.1, -5.5], "rev-vdW-DF2": [-9.1, -6.7, -5.2], "optB88-vdW": [-8.8, -6.6, -5.1], "HSE06-D3(BJ)": [-10.2, -7.7, -6.0], "ωB97M-V": [-9.9, -7.4, -5.7], "spread": [1.4, 1.1, 0.9]}}, "notes_on_the_results": {"doubts": ["The layer that we call full hides 20% of the face, not counting the face's own groups, and has an opening 10.4 Å wide. One more molecule can be added, and only our criterion on its energy stops the layer there."]}}}, "precursor_on_a_full_layer": {"Cu(111)": "It wasn't calculated, since this layer isn't shown to stay at any of these temperatures, by any of the methods.", "SiOCH": {"cell": "1.45 nm², with 121 atoms in the slab and its layer, 1×1 k-points and a cutoff of 540 eV", "not_searched": ["The clean face's reaction O–H* + SiH₂I₂ → O–SiHI₂* + H₂ wasn't searched here."], "whole_molecule": {"held_by": "no bond or hydrogen bond, going by distances", "shortest_distances_Å": {"its I to the face's H": 2.97}, "height_of_its_Si_above_the_undisturbed_layer's_highest_heavy_atom_Å": -2.7, "bader_charge_of_the_bound_molecule_e": 0.06, "binding_energy_eV": {"r²SCAN+rVV10": -0.5, "rev-vdW-DF2": -0.48, "optB88-vdW": -0.72, "HSE06-D3(BJ)": -0.79, "ωB97M-V": -0.64, "spread": "0.31 eV (62%)"}, "vibrations": "estimated", "desorption": {"log10_rate_constant_per_second": {"r²SCAN+rVV10": ["at once", "at once", "at once"], "rev-vdW-DF2": ["at once", "at once", "at once"], "optB88-vdW": [11.3, 12.5, "at once"], "HSE06-D3(BJ)": [10.6, 12.0, 12.9], "ωB97M-V": [12.1, "at once", "at once"]}}}, "fastest_reaction_by_r²SCAN+rVV10_at_400_C": {"equation": "O–H* + SiH₂I₂ → O–SiH₂I* + HI", "sort": "exchange of its I with the face's O–H", "lengths_at_its_top_Å": {"O–H, parting": 1.0, "Si–I, parting": 2.84, "H–I, forming": 2.32, "Si–O, forming": 1.85}, "barrier_eV": {"r²SCAN+rVV10": 1.31, "rev-vdW-DF2": 1.31, "optB88-vdW": 1.38, "HSE06-D3(BJ)": 1.45, "ωB97M-V": 1.42, "spread": "0.14 eV (11%)"}, "top_eV": {"r²SCAN+rVV10": 0.81, "rev-vdW-DF2": 0.83, "optB88-vdW": 0.65, "HSE06-D3(BJ)": 0.66, "ωB97M-V": 0.78, "spread": "0.18 eV (22%)"}, "reaction_energy_with_the_by_product_in_the_gas_eV": {"r²SCAN+rVV10": 0.15, "rev-vdW-DF2": 0.14, "optB88-vdW": -0.04, "HSE06-D3(BJ)": 0.1, "ωB97M-V": 0.02, "spread": "0.19 eV (127%)"}, "desorption_barrier_of_the_by_product_eV": {"r²SCAN+rVV10": 0.28, "rev-vdW-DF2": 0.22, "optB88-vdW": 0.33, "HSE06-D3(BJ)": 0.4, "ωB97M-V": 0.33, "spread": "0.18 eV (64%)"}, "vibrations": "calculated and from the clean face and estimated", "log10_prefactor_per_second_at_400_C": 12.1}, "log10_rate_of_the_fastest_reaction_per_site_per_second": {"r²SCAN+rVV10": [-9.6, -7.7, -6.5], "rev-vdW-DF2": [-9.8, -7.9, -6.6], "optB88-vdW": [-8.2, -6.6, -5.5], "HSE06-D3(BJ)": [-8.3, -6.6, -5.6], "ωB97M-V": [-9.4, -7.5, -6.3], "spread": [1.6, 1.3, 1.1]}, "other_reactions": [{"equation": "O–[C₃H₉Si]* + SiH₂I₂ → O–SiH₂I* + [C₃H₉Si]I, where the inhibitor's group is in square brackets", "r²SCAN+rVV10": {"top_eV": 1.79, "reaction_energy_with_the_by_product_in_the_gas_eV": 0.02}}]}}, "precursor_on_a_layer_with_one_molecule_missing": {"Cu(111)": "It wasn't calculated, since this layer isn't shown to stay at any of these temperatures, by any of the methods.", "SiOCH": "The cell holds one molecule, so this is the clean surface."}, "comparison": {"about": "These are calculated steps on ideal slabs, and no forecast of whether or where a film grows, even where the methods agree. A rule that we built on such steps called 22 of 50 published cases of selective deposition rightly (44%), where always saying “no selectivity” gets 25. What follows comes from the same states as the rates above. The precursor's uptake is how often an empty site gains it for at least a second. Where the bound molecule stays that long, every collision is assumed to count, less any that a calculated saddle before that state turns back. Otherwise it's the collisions times the chance of its likeliest reaction that leaves its central atom there. It has a range where a product can fall back or carry that atom off, or where the whole molecule, if it ignored its neighbours, would fill most sites but leaves within a second, as the further step that uses that state up takes a second or no time. Where r²SCAN+rVV10 has a by-product leave within that second, its calculated exit is the further step, and gives no range. By our own criterion the inhibitor stays where a lone molecule takes the layer's form within 100 s at 100 Pa, and then can't return to the gas within a second. A form that loses an H to a metal, or an acidic one to a bare metallic nitride's N or a metal's adsorbed O (whose hop to the metal is assumed), stays instead unless it's over 0.2 eV uphill in free energy, with that H adsorbed or gone as H₂ at 0.1 Pa, and always where we lack the H's energy. The layer is then taken to be complete, unless heat removes one of its molecules, or takes one over the top of a scission on a metal (other than a β hydrogen's), within a second, which may only thin it, and the precursor then has no rate. Nor has it where a form that wouldn't last crosses such a top, or loses one of two fragments other than H, sooner than it returns to the gas. Otherwise, where no form stays the surface is taken to be clean, though a few molecules may still break there, and where only another form does, whose layer wasn't calculated, the precursor has no rate. A layer is full by our own cut-off on what a further molecule gains, and a missing molecule's site is as it was before the inhibitor came. Further bonds, cross-links and reactions of a molecule's leftover ligands are left out, and only a few sorts of loss were searched. A form that has given off a by-product is assumed not to return, though on a hydroxylated oxide it might, by taking a neighbouring OH's proton.", "the_inhibitor's_fate": {"Cu(111)": {"r²SCAN+rVV10": ["doesn't stay", "doesn't stay", "doesn't stay"], "rev-vdW-DF2": ["doesn't stay", "doesn't stay", "doesn't stay"], "optB88-vdW": ["doesn't stay", "doesn't stay", "doesn't stay"]}, "SiOCH": {"note": "These leave out its decomposition, which has no calculated rate.", "r²SCAN+rVV10": ["stays", "stays", "stays"], "rev-vdW-DF2": ["stays", "stays", "stays"], "optB88-vdW": ["stays", "stays", "stays"], "HSE06-D3(BJ)": ["stays", "stays", "stays"], "ωB97M-V": ["stays", "stays", "stays"]}}, "log10_of_the_precursor's_uptake_on_Cu(111)_over_that_on_SiOCH": {"without the inhibitor": {"r²SCAN+rVV10": [9.4, 8.5, 8.0], "rev-vdW-DF2": [10.0, 9.0, 8.4], "optB88-vdW": [8.3, 7.7, 7.3], "spread": [1.7, 1.3, 1.1]}}, "at_400_C": {"the inhibitor": "By r²SCAN+rVV10, on Cu(111) the inhibitor doesn't stay, and on SiOCH it stays. On SiOCH one more molecule would still lower the free energy, by about 0.4 eV, so a real layer may be denser, and may block better. On SiOCH the layer that we call full hides only 20% of the face, not counting any groups of the face's own. On SiOCH no rate is given for the layer's loss by heat.", "without the inhibitor": "By r²SCAN+rVV10, on Cu(111) the precursor binds by 2.6 eV and stays, and is assumed to be taken up at every collision, which is an upper limit, as any barrier on its way in is left out. On Cu(111) its bound state already has a bond far longer than in the gas, and so is partly reacted. On SiOCH the precursor is taken up by reacting (O–H* + SiH₂I₂ → O–SiH₂I* + HI), at about 10^-4 s⁻¹. Its calculated uptake is at least tenfold faster on Cu(111) by all 3 methods."}}, "run_times": {"about": "Measured hours of all the calculations that this pair draws on, most of which other records share. A card is a GPU.", "programs": ["dft", "dft", "PET-MAD-S 1.6.0", "simple-dftd3 1.7"], "r²SCAN+rVV10": {"core_hours": 623.5}, "rev-vdW-DF2": {"core_hours": 55.02}, "optB88-vdW": {"core_hours": 53.7}, "HSE06-D3(BJ)": {"core_hours": 33.95, "card_hours": 0.09}, "ωB97M-V": {"core_hours": 46.63, "card_hours": 0.17}, "searches, and other runs": {"core_hours": 336.54, "card_hours": 0.14}}}